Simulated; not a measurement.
{"material": "amorphous As₇Se₉₃", "family": "infrared chalcogenide glasses", "design": {"base": "Se", "second": "As", "second_percent": 7, "third": null, "third_percent": 0, "fourth": null, "fourth_percent": 0}, "nominal_atomic_percent": {"As": 7.0, "Se": 93.0}, "method": "One cell of this glass, which learned potentials quenched from the melt and DFT then relaxed. One cell's values scatter about the glass's. The melts were cooled under a load, which was chosen to bring six trial glasses near their measured densities. So fast a quench leaves more disorder than a real glass has, and the composition may really crystallise or unmix. VASP then calculated the cells in r²SCAN+rVV10 at one k-point, without spin. A cell counts as relaxed if no force is over 0.15 eV/Å. A learned potential proposes how the ions follow a strain or a field, and directions in which it slides are pinned. That can leave one cell's modulus a fifth too high. The moduli are Voigt's averages, an upper bound. Neighbours are counted within 0.4 Å of the sum of their covalent radii but not across four-membered rings, and their means are over the atoms. The mean bond length averages each kind of bond's median. The formation energy is from the elements' crystals and molecules, whose runs had their own cutoff and k-meshes, with no correction. The electrons' responses are plain r²SCAN's. The spectrum is of independent electrons on a finer mesh, with the empty bands raised by HSE06's shift. Tauc's line is fitted where α is 100,000 to 400,000 per cm. The index is at 1550 nm, from that spectrum alone. The index leaves out the defects' absorption, below the Tauc gap or under 0.25 eV in r²SCAN. A nearly gapless cell's index can be a fifth from the others'.", "check_against_measurements": {"summary": "Against measurements on chalcogenide films and glasses, this method's mean error, and its root-mean-square error in a change, were: density 3% low and 4% (32 cases, and 1 with no value); Young's modulus 14% low and 20% (32 cases); index 7% high and 11% (18 cases); dielectric constant κ 4% high and 24% (8 cases, and 2 with no value); Tauc gap 22% low and 29% (27 cases). Over amorphous materials of all sorts, they were 1% high and 2% for 50 bond lengths, and 1% high and 13% for 53 coordination numbers. Between like materials the Tauc gap did no better than predicting no change. There were too few cases to judge dielectric constant κ. No formation energy or thermal conductivity was compared.", "properties": {"density": {"bar": "met", "least_change_taken_as_resolved": "10%"}, "Young's modulus": {"bar": "missed, with an error in a change of 20%, against a bar of 13% and 44% for predicting no change", "least_change_taken_as_resolved": "22%"}, "refractive index": {"bar": "missed, with an error in a change of 11%, against a bar of 3.5% and 22% for predicting no change", "least_change_taken_as_resolved": "13%"}, "mean bond length": {"bar": "missed, with an error in a change of 2.7% among films, against a bar of 2% and 22% for predicting no change", "least_change_taken_as_resolved": "4%"}, "mean coordination number": {"bar": "missed, with an error in a change of 13% (15% among films), against a bar of 10% and 69% for predicting no change", "least_change_taken_as_resolved": "17%"}}, "failed": {"Tauc gap, between like materials": "an error in a change of 29%, against a bar of 9% and 24% for predicting no change"}}, "atoms_in_the_cell": {"As": 8, "Se": 96}, "density_g_per_cm3": 4.178, "youngs_modulus_gpa": 12.363, "mean_coordination": 2.077, "mean_bond_length_angstrom": 2.367, "formation_energy_ev_per_atom": 0.062, "static_dielectric_constant": 7.825, "refractive_index": 2.591, "tauc_gap_ev": 1.604, "bulk_modulus_gpa": 10.253, "shear_modulus_gpa": 4.758, "electronic_dielectric_constant": 6.676, "hse06_gap_between_levels_at_gamma_ev": 1.791, "failures": [], "structure_from_the_learned_potential": {"cubic_cell_side_angstrom": 14.844, "positions_angstrom": {"As": [[11.371, 0.854, 6.733], [10.949, 4.191, 7.486], [13.434, 2.606, 9.487], [13.072, 4.954, 1.112], [13.914, 2.665, 3.649], [1.495, 5.255, 9.49], [13.723, 8.557, 11.46], [9.668, 11.463, 3.646]], "Se": [[6.13, 9.51, 9.83], [2.003, 1.586, 8.739], [5.203, 5.132, 14.009], [3.844, 12.487, 10.137], [4.515, 12.437, 1.012], [7.798, 14.725, 12.507], [0.854, 11.513, 1.753], [6.733, 6.834, 5.493], [10.916, 3.913, 1.429], [1.453, 8.648, 7.763], [9.724, 5.863, 0.965], [7.245, 9.871, 7.756], [3.175, 3.649, 8.775], [3.927, 13.303, 3.009], [0.246, 4.841, 12.854], [3.791, 11.372, 4.447], [1.093, 13.351, 5.952], [13.934, 8.324, 7.854], [4.219, 0.002, 13.608], [8.201, 0.493, 8.065], [8.601, 4.294, 7.964], [13.019, 8.189, 2.235], [12.872, 5.141, 13.54], [10.867, 6.329, 6.405], [1.062, 1.428, 4.11], [9.403, 4.712, 11.726], [9.957, 10.468, 1.482], [3.344, 4.647, 0.482], [9.698, 9.636, 5.236], [10.559, 12.4, 7.596], [14.796, 12.086, 7.546], [2.482, 0.983, 0.008], [12.949, 1.643, 13.206], [6.327, 4.169, 2.718], [13.4, 8.317, 4.637], [13.494, 9.922, 9.493], [10.216, 7.628, 9.601], [2.25, 6.463, 7.532], [11.466, 10.865, 12.799], [9.189, 8.241, 11.646], [7.886, 11.144, 12.942], [7.611, 7.76, 3.426], [14.268, 4.608, 8.428], [12.841, 13.316, 0.283], [2.201, 12.19, 14.744], [1.227, 5.974, 3.304], [7.573, 2.93, 1.199], [0.248, 13.53, 9.401], [5.518, 8.434, 13.979], [1.247, 8.132, 11.29], [12.309, 10.317, 1.669], [10.959, 12.595, 11.303], [14.42, 2.984, 1.302], [5.864, 0.299, 8.207], [13.631, 1.214, 7.535], [4.999, 1.152, 6.194], [4.554, 4.646, 11.8], [6.972, 0.685, 1.433], [0.608, 1.834, 10.608], [9.546, 11.74, 9.612], [8.424, 0.137, 4.783], [3.606, 2.494, 1.379], [1.771, 3.161, 5.553], [13.814, 10.524, 12.835], [11.486, 10.567, 6.483], [13.778, 14.28, 13.218], [7.293, 11.696, 3.425], [2.645, 8.781, 1.432], [5.543, 10.64, 13.092], [3.331, 12.698, 6.28], [3.977, 10.205, 9.393], [5.502, 3.441, 6.187], [10.91, 2.832, 5.45], [11.266, 5.714, 10.369], [2.147, 8.118, 3.602], [7.212, 12.886, 5.386], [14.459, 13.508, 1.99], [9.804, 7.138, 2.978], [12.986, 6.143, 5.235], [12.341, 14.339, 4.964], [5.662, 2.633, 11.341], [4.026, 0.967, 11.489], [2.331, 10.373, 13.38], [1.629, 12.319, 10.892], [5.78, 8.826, 6.248], [5.063, 8.465, 1.388], [7.78, 6.346, 11.449], [8.891, 14.715, 2.581], [11.104, 1.718, 11.761], [9.188, 1.581, 13.212], [8.718, 2.414, 9.363], [8.076, 13.057, 14.215], [12.411, 0.86, 3.062], [7.389, 3.757, 4.808], [1.341, 6.864, 13.285], [2.973, 4.642, 4.244]]}}, "structure_relaxed_by_dft": {"cubic_cell_side_angstrom": 14.815, "positions_angstrom": {"As": [[11.529, 0.973, 6.811], [10.927, 4.243, 7.488], [13.498, 2.722, 9.526], [12.912, 4.813, 1.272], [14.093, 2.672, 3.581], [1.488, 5.347, 9.506], [13.597, 8.705, 11.49], [9.698, 11.375, 3.464]], "Se": [[6.2, 9.575, 9.613], [2.148, 1.749, 8.78], [5.103, 5.051, 13.862], [3.89, 12.401, 10.164], [4.54, 12.305, 1.097], [7.771, 14.593, 12.518], [0.802, 11.512, 1.803], [6.733, 6.734, 5.508], [10.781, 3.653, 1.474], [1.357, 8.847, 7.842], [9.646, 5.637, 0.937], [7.022, 10.064, 7.431], [3.211, 3.87, 8.539], [3.878, 13.175, 3.071], [0.003, 4.872, 12.879], [3.697, 11.221, 4.481], [1.33, 13.432, 6.127], [13.807, 8.41, 7.867], [4.252, 14.746, 13.631], [8.26, 0.442, 8.114], [8.555, 4.258, 7.928], [13.011, 8.149, 2.072], [12.658, 5.253, 13.689], [10.812, 6.403, 6.433], [1.201, 1.38, 4.105], [9.138, 4.73, 11.836], [9.855, 10.278, 1.336], [3.25, 4.586, 0.394], [9.824, 9.625, 5.132], [10.48, 12.437, 7.486], [0.009, 12.224, 7.631], [2.48, 0.88, 0.037], [12.818, 1.727, 13.273], [6.321, 4.145, 2.658], [13.438, 8.228, 4.444], [13.28, 9.995, 9.48], [10.34, 7.523, 9.733], [2.173, 6.667, 7.57], [11.462, 11.016, 12.778], [9.252, 8.277, 11.71], [7.829, 11.077, 12.804], [7.713, 7.684, 3.479], [14.158, 4.833, 8.528], [12.77, 13.345, 0.346], [2.217, 12.103, 14.753], [1.335, 5.869, 3.347], [7.444, 2.868, 1.068], [0.341, 13.603, 9.515], [5.436, 8.403, 13.91], [1.127, 8.085, 11.246], [12.218, 10.237, 1.433], [10.877, 12.631, 11.195], [14.451, 2.967, 1.204], [5.93, 0.194, 8.143], [13.804, 1.38, 7.552], [5.142, 0.967, 6.057], [4.419, 4.537, 11.671], [6.908, 0.629, 1.441], [0.764, 2.102, 10.643], [9.581, 11.617, 9.497], [8.526, 0.149, 4.744], [3.522, 2.479, 1.386], [1.9, 3.077, 5.606], [13.82, 10.7, 12.817], [11.558, 10.726, 6.313], [13.716, 14.361, 13.28], [7.304, 11.694, 3.341], [2.603, 8.724, 1.489], [5.507, 10.617, 13.041], [3.488, 12.498, 6.391], [3.957, 10.063, 9.52], [5.567, 3.274, 6.052], [11.023, 2.895, 5.449], [11.127, 5.528, 10.575], [2.181, 8.044, 3.675], [7.253, 12.871, 5.3], [14.42, 13.511, 2.039], [9.814, 6.924, 2.925], [12.905, 6.135, 5.206], [12.495, 14.405, 5.033], [5.482, 2.513, 11.166], [3.911, 0.8, 11.473], [2.211, 10.251, 13.437], [1.69, 12.343, 10.989], [5.671, 8.741, 6.036], [5.014, 8.397, 1.367], [7.7, 6.502, 11.469], [8.919, 14.752, 2.517], [11.035, 1.707, 11.747], [9.085, 1.541, 13.159], [8.608, 2.424, 9.378], [8.225, 12.911, 14.172], [12.421, 0.944, 3.146], [7.454, 3.658, 4.682], [1.164, 6.885, 13.281], [3.097, 4.56, 4.269]]}}, "run_times": ["melt and quench on a learned NEP in LAMMPS, and an anneal on PET-MAD-S 1.6, 6 runs (98 to 104 atoms): 650 to 712 s each on 4 vCPUs (Intel Xeon).", "r²SCAN+rVV10 relaxation in VASP, 6 runs (98 to 104 atoms): 549 to 2,216 s each on 16 vCPUs (AMD EPYC, Intel Xeon).", "r²SCAN response to a field in VASP, 4 runs (98 to 104 atoms): 1,224 to 3,055 s each on 16 vCPUs (AMD EPYC, Intel Xeon).", "r²SCAN+rVV10 force constants in VASP, 4 runs (98 to 104 atoms): 506 to 751 s each on 16 vCPUs (AMD EPYC, Intel Xeon).", "r²SCAN+rVV10 elastic constants in VASP, 6 runs (98 to 104 atoms): 658 to 1,656 s each on 16 vCPUs (AMD EPYC, Intel Xeon).", "HSE06 levels in VASP, 4 runs (98 to 104 atoms): 191 to 238 s each on 16 vCPUs (AMD EPYC, Intel Xeon).", "r²SCAN optical spectrum in VASP, 4 runs (98 to 104 atoms): 617 to 974 s each on 16 vCPUs (AMD EPYC)."]}